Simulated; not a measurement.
{"subject": "Diffusion of one W adatom on two layers of pseudomorphic Nb on W(110)", "series": ["Adatoms on two layers of pseudomorphic Nb on W(110), in which the adatom changes", "W adatoms on W(110), with a pseudomorphic cap beneath them, in which the cap changes"], "substrate": "The cell has Nb₃₂W₄₈ and one adatom, in 10.95 × 10.95 Å at 109°, and is 24.4 Å high. It was cut from the bcc crystal (a = 3.162 Å in r²SCAN+rVV10), with close-packed rows along x, and its lowest 32 atoms are held. The added element's arrangement is a chosen model, begun on the sites that continue the metal's own stacking, and wasn't compared with others, such as mixed, clustered or misfitted ones. The clean slab was relaxed in each semilocal method, also from one random shake, which found nothing lower by over 0.02 eV. No other reconstruction was tried, whatever the real face does.", "method": {"r²SCAN+rVV10": "Plane-wave PAW in the DFT code, with a cutoff of 450 eV (the middle of a smooth one), 3 × 3 k-points centred on Γ, Gaussian smearing of 0.15 eV extrapolated to zero, and a dipole correction. Sites and saddles were run without spin, unless a test of each found a lower magnetic state. Each site and saddle is converged to 0.03 eV/Å on DFT's own forces, and each saddle's DFT curvature along its path is negative or nearly zero, unless a doubt says otherwise. Forces had an SCF tolerance of 1e-6 eV an atom, which is looser than the default. Each energy had the default, and the program's search for lower electronic states.", "PBEsol": "Converged in the same way at its own lattice constant (-0.2%), with a cutoff of 420 eV. Its points began at r²SCAN+rVV10's, and it had no search of its own for other sites or paths.", "RPBE": "Converged in the same way at its own lattice constant (+1.1%), with a cutoff of 420 eV. Its points began at r²SCAN+rVV10's, and it had no search of its own for other sites or paths.", "search": "The learned potential PET-MAD-S v1.6.0 and then PET-OMAD-S v1.0.0, corrected to this case's 12 r²SCAN+rVV10 points, proposed the structures. From 6 unlike places it found 1 site and traced 2 paths between sites, and 1 exchange with one surface atom, of which DFT followed the lowest if it came within about 0.6 eV of the hops. Every energy here is DFT's, but which sites a saddle joins, and the stability of each point in other directions, rest on that corrected potential. An exchange that DFT didn't follow can still end far below the adatom's lowest site.", "left_out": "The energies have no zero-point or thermal part, and no spin–orbit coupling. The cell is neutral, and the surface has no defects but those named."}, "known_errors": ["No measurement on a strained, capped, alloyed or partly covered metal was compared. Against 87 measured barriers on flat faces, mostly of metals, r²SCAN+rVV10's median error is 26% (0.08 eV), more often too high than too low, which misses our mark of 20%. Between cases that share an adatom or a substrate and differ by over 0.1 eV, it has the right order in 169 of 186 pairs, with a mean error of 47% of the mean difference. The measurements have errors too, and those of different laboratories sometimes differ severalfold. On the 67 that all three have, the median errors are 25% in r²SCAN+rVV10, 26% in PBEsol and 19% in RPBE.", "Against 26 measured adsorption energies of metal atoms, nearly all on metals, r²SCAN+rVV10's median error is 26% (0.53 eV; always guessing the measured median gives 15%), and it binds too strongly in 21. That misses our mark of 10%.", "A harder search from other starts, begun on another potential, was made for 24 random cases of this sort. It changed none of 31 barriers by over 0.03 eV, and 2 more had a value in only one of the searches. Rearranged structures are only met by chance, and it met one over 0.1 eV below the usual search's lowest in 1 of those cases. In one its lowest site was 1.6 eV (20%) higher.", "In 15 random cases on flat metals, two more layers with a finer k-mesh and more vacuum changed barriers by a mean of 0.01 eV (2% of their mean size) and at most 0.03 eV, and adsorption energies by a mean of 0.04 eV (1% or less of their mean size) and at most 0.14 eV. In 1 case the larger cell gave no barrier. In one more the two cells' lowest sites were unlike structures, 2.8 eV apart.", "In 11 random cases on flat metals, a wider cell changed barriers by a mean of 0.01 eV (3% of their mean size) and at most 0.07 eV, and adsorption energies by a mean of 0.04 eV (1% of their mean size) and at most 0.11 eV. In one more the two cells' lowest sites were unlike structures, 1.1 eV apart."], "meanings": "An adsorption energy is from the clean slab and the free atom, and is negative where the atom binds. A barrier for hopping is the highest saddle on the lowest route that was found from the adatom's lowest site to a copy of it, less that site's energy. A structure counts as rearranged, and not as a site, if an atom of the slab has left its place, or if the adatom lies over 2 Å below where it would touch the slab from above (by covalent radii).", "energies_eV": {"barrier for hopping, in the easiest direction": {"r²SCAN+rVV10": 0.372, "PBEsol": 0.387, "RPBE": 0.36}, "adsorption energy": {"r²SCAN+rVV10": -5.308, "PBEsol": -6.199, "RPBE": -5.039}}, "agreement_between_methods": ["The barrier for hopping spans 0.027 eV among these 3 methods, or 7% of their mean size.", "The adsorption energy spans 1.160 eV among these 3 methods, or 21% of their mean size.", "They agree on the sign of each energy that more than one of them gives."], "rates_per_second": {"about": "At 25, 100, 250 and 400 °C, for crossing one copy of that saddle from the site that its barrier counts from, by transition-state theory with no tunnelling or recrossing. Every method takes r²SCAN+rVV10's prefactors, which treat the adatom alone, on a held slab, as a quantum harmonic oscillator. The prefactors haven't been checked against measurements, and an error of 0.1 eV in a barrier changes a rate 49-fold at 25 °C and 5.6-fold at 400 °C.", "hopping, in the easiest direction": {"prefactor": "1.4e12, 1.4e12, 1.4e12, 1.4e12 (from vibrations of 1.4, 2.9 and 5.0 THz at the site, and 2.8 and 5.0 THz across the saddle)", "r²SCAN+rVV10": "7.2e5, 1.3e7, 3.6e8, 2.3e9", "PBEsol": "4.0e5, 8.3e6, 2.6e8, 1.8e9", "RPBE": "1.2e6, 1.9e7, 4.8e8, 2.8e9", "fastest_over_slowest": "2.9, 2.3, 1.8, 1.6"}}, "routes_in_r²SCAN+rVV10": {"barrier for hopping, in the easiest direction": "Routes of this height span the whole plane. On the corrected potential one of them has 1 move, of 2.7 Å, and advances by (2.7, 0.0) Å."}, "sites_and_saddles_in_r²SCAN+rVV10": {"lowest site": {"place": "a long bridge (the lattice's own site)", "nearest_neighbours_A": "2 Nb at 2.45, 2 Nb at 2.80", "height_over_the_clean_slab's_outermost_atom_A": 1.71, "most_displaced_atom_of_the_slab": "Nb, by 0.12 Å", "adatom's_Bader_charge_e": -0.57, "adatom's_Hirshfeld_moment_muB": 0.0, "change_in_the_work_function_eV": -0.31, "atoms_around_the_adatom_A": "W 0.00 0.00 0.00; Nb -0.95 -1.34 -1.82; Nb 0.95 1.34 -1.82; Nb -1.86 1.32 -1.62; Nb 1.86 -1.32 -1.62; Nb 0.00 0.00 -4.16"}, "saddle of the hop": {"energy_over_the_lowest_site_eV": 0.372, "place": "a short bridge", "nearest_neighbours_A": "2 Nb at 2.41", "height_over_the_clean_slab's_outermost_atom_A": 1.79, "most_displaced_atom_of_the_slab": "Nb, by 0.15 Å", "adatom's_Bader_charge_e": -0.53, "adatom's_Hirshfeld_moment_muB": 0.0, "change_in_the_work_function_eV": -0.31, "adatom's_rough_share_of_the_motion_along_the_path": 0.94, "atoms_around_the_adatom_A": "W 0.00 0.00 0.00; Nb 0.50 -1.40 -1.89; Nb -0.50 1.40 -1.89; Nb 2.24 1.22 -1.70; Nb -2.24 -1.22 -1.70; Nb 3.28 -1.34 -1.75; Nb -3.28 1.34 -1.75"}}, "clean_surface": {"work_function_eV": {"r²SCAN+rVV10": 4.84, "PBEsol": 4.75, "RPBE": 4.5}, "top_layer's_d_band_centre_from_the_Fermi_level_eV": {"r²SCAN+rVV10": {"Nb": 0.98}}}, "free_atom": {"moment_muB": {"r²SCAN+rVV10": 6.0, "PBEsol": 6.0, "RPBE": 6.0}, "note": "Each is that method's lowest state, while the real atom has 4 unpaired electrons (by ASE's table)."}, "run_times": ["r²SCAN+rVV10 relaxation of a bulk metal in the DFT code (1 atoms): 9 s on 8 vCPUs (AMD EPYC).", "r²SCAN+rVV10 relaxation of a clean slab (80 atoms): 554 s on 16 vCPUs (AMD EPYC).", "search for sites and paths on the learned potential PET-MAD-S v1.6.0 (81 atoms): 290 s on 8 vCPUs (AMD EPYC).", "r²SCAN+rVV10 single points that steer the search in the DFT code, 3 runs (81 atoms): 177 to 956 s each on 16 vCPUs (AMD EPYC 9755, Intel Xeon).", "search for sites and paths on the learned potential PET-OMAD-S v1.0.0, corrected to the DFT points so far, 3 runs (81 atoms): 119 to 251 s each on 8 vCPUs (AMD EPYC).", "r²SCAN+rVV10 points that settle a minimum, and its search for lower states, in the DFT code (81 atoms): 1,169 s on 16 vCPUs (Intel Xeon 6975P-C).", "r²SCAN+rVV10 points that settle a saddle, and its search for lower states, in the DFT code (81 atoms): 913 s on 16 vCPUs (AMD EPYC).", "r²SCAN+rVV10 single point of a clean slab, with the search for lower states, in the DFT code (80 atoms): 842 s on 16 vCPUs (Intel Xeon 6975P-C).", "r²SCAN+rVV10 states of a free atom in the DFT code (1 atoms): 31 s on 8 vCPUs (AMD EPYC).", "r²SCAN+rVV10 single points for the adatom's vibrations in the DFT code, 2 runs (81 atoms): 307 to 462 s each on 16 vCPUs (AMD EPYC, Intel Xeon).", "PBEsol relaxation of a bulk metal in the DFT code (1 atoms): 8 s on 8 vCPUs (AMD EPYC).", "PBEsol relaxation of a clean slab, 2 runs (80 atoms): 40 to 254 s each on 16 vCPUs (AMD EPYC).", "PBEsol single point of a clean slab, with the search for lower states, in the DFT code (80 atoms): 326 s on 16 vCPUs (AMD EPYC).", "PBEsol states of a free atom in the DFT code (1 atoms): 13 s on 8 vCPUs (AMD EPYC).", "PBEsol points that settle a minimum, and its search for lower states, in the DFT code (81 atoms): 482 s on 16 vCPUs (Intel Xeon).", "PBEsol points that settle a saddle, and its search for lower states, in the DFT code (81 atoms): 581 s on 16 vCPUs (Intel Xeon 6975P-C).", "RPBE relaxation of a bulk metal in the DFT code (1 atoms): 7 s on 8 vCPUs (AMD EPYC).", "RPBE relaxation of a clean slab, 2 runs (80 atoms): 35 to 263 s each on 16 vCPUs (AMD EPYC).", "RPBE single point of a clean slab, with the search for lower states, in the DFT code (80 atoms): 302 s on 16 vCPUs (AMD EPYC).", "RPBE states of a free atom in the DFT code (1 atoms): 13 s on 8 vCPUs (AMD EPYC).", "RPBE points that settle a minimum, and its search for lower states, in the DFT code (81 atoms): 710 s on 16 vCPUs (AMD EPYC 9755).", "RPBE points that settle a saddle, and its search for lower states, in the DFT code (81 atoms): 393 s on 16 vCPUs (AMD EPYC)."]}